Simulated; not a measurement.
{"formula": "Nb3Al", "space_group": "Pm-3n", "property": "relaxed structure and ground state", "method": {"name": "LAK", "program": "VASP 6.6.1", "in_general": "The crystal is relaxed with density functional theory in VASP, a plane-wave PAW code, using LAK, a meta-GGA functional, with spin. DFT starts from a learned potential's guess (PET-MAD or PET-OMat) where that lies near the starting structure, and from the starting structure too where the guess goes far. A few collinear magnetic orders are tried wherever a moment survives, and the relaxation keeps the starting symmetry unless such an order lowers it. All this is at 0 K, for perfectly ordered crystals, without zero-point energy, spin–orbit coupling, a Hubbard U or long-range dispersion forces. VASP gives the energies, forces and stresses, and our own optimiser moves the atoms and the cell, with the stress corrected for the finite cutoff."}, "values": {"volume_Å3_per_atom": 18.13, "density_g_per_cm3": 7.0, "formation_energy_eV_per_atom": -0.259, "band_gap_eV": 0.0, "magnetic_order": "ferromagnetic", "net_spin_moment_μB_per_formula_unit": 1.17, "largest_atomic_spin_moment_μB": 0.21}, "structure": {"cell": {"a": 5.254}, "sites": [["Nb", "6c", 0.25, 0, 0.5], ["Al", "2a", 0, 0, 0]], "relaxed_in": "LAK", "starting_structure": "a calculated one from the Materials Project", "before_relaxation": {"space_group": "Pm-3n", "cell": {"a": 5.207}, "sites": [["Nb", "6c", 0.25, 0, 0.5], ["Al", "2a", 0, 0, 0]]}}, "notes_on_the_results": {"notes": ["Relaxed Nb₃Al: space group Pm-3n, 8 atoms in the primitive cell, 18.13 Å³ per atom, 7.00 g/cm³", "Neighbours: Nb has 10 Nb (2 at 2.63 and 8 at 3.22 Å) and 4 Al at 2.94 Å. Al has 12 Nb at 2.94 Å [icosahedron].", "Formation energy: −0.259 eV per atom, from bcc Nb (space group Im-3m) and fcc Al (space group Fm-3m).", "Magnetism: undecided, since the lowest states are too close to rank with confidence. One has a net moment of 0.5 μB per formula unit, and the results here are for another, which is ferromagnetic, with a net moment of 1.17 μB per formula unit (μ₀M = 0.188 T). The moments within atomic spheres, whose radii are about 0.4 of each atom's shortest bond and so grow with it, are Nb 0.21 μB. DFT often gives a metal weak moments that the real one lacks, so these may not be real.", "This is the lowest state found from ten collinear starts. On the structure relaxed from parallel spins, rougher runs with fewer k-points give the states these energies in meV per Nb, by the share of Nb–Nb pairs that are opposed: parallel (0.2 μB on only 1/3 of the Nb), −2.9; parallel (0.1 μB on Nb), −2.6; all at 2.63 Å (0.2 μB on only 1/3 of the Nb), −0.3; parallel, 0. With each relaxed and with the full k-points, the best other state lies 2.1 meV per Nb higher. The list leaves out the state without moments, which lies at +0.2.", "Band gap (LAK): none, so it is a metal. The density of states at the Fermi level, averaged over about 0.1 eV, is 1.31 per eV per atom. Its spin polarisation is 33%, in favour of the majority spin."]}, "run_times": {"this_calculation": ["VASP, LAK single point, 11 runs: from 60 s (8 atoms, 256 k-points, light settings) to 22 min (16 atoms, 128 k-points, spin-polarised, light settings) on 4 vCPUs (AMD EPYC), summing to 90 min.", "VASP, LAK single point, 4 runs (spin-polarised): from 6.0 min (8 atoms, 500 k-points) to 12 min (16 atoms, 250 k-points) on 16 vCPUs, summing to 37 min.", "The learned potential PET-OMat, finite-difference Hessian to precondition DFT's relaxation, 2 runs: 8 s (8 atoms) and 12 s (16 atoms) on 4 vCPUs (AMD EPYC).", "VASP, LAK relaxation, 2 runs (spin-polarised): 5.8 min (8 atoms, 128 k-points, 3 steps) and 77 min (16 atoms, 250 k-points, 6 steps) on 16 vCPUs (AMD EPYC).", "VASP, LAK single point with band energies (8 atoms, 500 k-points, bands at 48 k-points, spin-polarised): 6.6 min on 16 vCPUs (AMD EPYC).", "Together these used 40 vCPU-hours."]}}